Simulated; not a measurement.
{"series": "A free film of monoclinic (P2₁/c) HfO2 with (110) faces, 8 layers of cations thick, at its crystal's own lattice, with n × (HF taken up) on each face of the cell", "what_changes": "the number n", "about": "These values are gathered from the members' own records, and the series may have further members that aren't given here. A pair of members is compared in the methods that have both. The methods disagree on it if two put it in opposite orders, each by more than any stated margin, and it's otherwise too close to tell if one is within that margin. Signs are counted likewise. A percentage is null where the mean size is within the margin. Agreement between methods doesn't show that they're right.", "quantities": [{"quantity": "the mean surface energy of its two faces, against free HF at 0 K, in J/m²", "methods_and_checks": ["Single points, in VASP unless another code is named, on r²SCAN+rVV10 structures that the learned potential PET-MAD searched, at 0 K with static nuclei. One-shot HSE06 is HSE06's energy and levels on r²SCAN+rVV10's orbitals, without self-consistency. It hasn't been checked against measurements. A search with twice the effort, from another seed, found a lower form, by over 0.02 J/m², in 3 of 34 films with an ending or moved ions that keep their phase. The largest gain was 0.09 J/m², or 8% of their mean surface energy. The records give the forms so found, but a film with no such start may have missed as much."], "members": [{"member": "n = 1", "r²SCAN+rVV10": 0.774, "r²SCAN": 0.572, "PBEsol": 0.525, "LDA": 0.615, "one-shot HSE06": 0.486}, {"member": "n = 3", "r²SCAN+rVV10": -0.874, "r²SCAN": -0.973, "PBEsol": -0.901, "LDA": -1.112, "one-shot HSE06": -0.86}], "agreement": {"margin": 0.02, "all methods": {"on_each_member's_sign": {"agree": 2, "disagree": 0}, "on_each_pair's_order": {"agree": 1, "disagree": 0}}, "r²SCAN against r²SCAN+rVV10": {"on_each_member's_sign": {"agree": 2, "disagree": 0}, "on_each_pair's_order": {"agree": 1, "disagree": 0}, "mean_difference": -0.151, "mean_absolute_difference_as_percent_of_the_mean_size": 18.3, "mean_absolute_difference_in_changes_between_members_as_percent_of_their_mean_size": 6.3}, "PBEsol against r²SCAN+rVV10": {"on_each_member's_sign": {"agree": 2, "disagree": 0}, "on_each_pair's_order": {"agree": 1, "disagree": 0}, "mean_difference": -0.138, "mean_absolute_difference_as_percent_of_the_mean_size": 16.7, "mean_absolute_difference_in_changes_between_members_as_percent_of_their_mean_size": 13.5}, "LDA against r²SCAN+rVV10": {"on_each_member's_sign": {"agree": 2, "disagree": 0}, "on_each_pair's_order": {"agree": 1, "disagree": 0}, "mean_difference": -0.199, "mean_absolute_difference_as_percent_of_the_mean_size": 24.1, "mean_absolute_difference_in_changes_between_members_as_percent_of_their_mean_size": 4.8}, "one-shot HSE06 against r²SCAN+rVV10": {"on_each_member's_sign": {"agree": 2, "disagree": 0}, "on_each_pair's_order": {"agree": 1, "disagree": 0}, "mean_difference": -0.137, "mean_absolute_difference_as_percent_of_the_mean_size": 18.3, "mean_absolute_difference_in_changes_between_members_as_percent_of_their_mean_size": 18.3}}}, {"quantity": "the film's energy over the compound's usual crystal, against free HF at 0 K, in meV per cation", "methods_and_checks": ["Single points, in VASP unless another code is named, on r²SCAN+rVV10 structures that the learned potential PET-MAD searched, at 0 K with static nuclei. One-shot HSE06 is HSE06's energy and levels on r²SCAN+rVV10's orbitals, without self-consistency. It hasn't been checked against measurements. A search with twice the effort, from another seed, found a lower form, by over 0.02 J/m², in 3 of 34 films with an ending or moved ions that keep their phase. The largest gain was 0.09 J/m², or 8% of their mean surface energy. The records give the forms so found, but a film with no such start may have missed as much."], "members": [{"member": "n = 1", "r²SCAN+rVV10": 228.8, "r²SCAN": 169.1, "PBEsol": 155.2, "LDA": 181.6, "one-shot HSE06": 143.7}, {"member": "n = 3", "r²SCAN+rVV10": -258.4, "r²SCAN": -287.6, "PBEsol": -266.1, "LDA": -328.7, "one-shot HSE06": -254.1}], "agreement": {"margin": 3.0, "all methods": {"on_each_member's_sign": {"agree": 2, "disagree": 0}, "on_each_pair's_order": {"agree": 1, "disagree": 0}}, "r²SCAN against r²SCAN+rVV10": {"on_each_member's_sign": {"agree": 2, "disagree": 0}, "on_each_pair's_order": {"agree": 1, "disagree": 0}, "mean_difference": -44.5, "mean_absolute_difference_as_percent_of_the_mean_size": 18.2, "mean_absolute_difference_in_changes_between_members_as_percent_of_their_mean_size": 6.3}, "PBEsol against r²SCAN+rVV10": {"on_each_member's_sign": {"agree": 2, "disagree": 0}, "on_each_pair's_order": {"agree": 1, "disagree": 0}, "mean_difference": -40.7, "mean_absolute_difference_as_percent_of_the_mean_size": 16.7, "mean_absolute_difference_in_changes_between_members_as_percent_of_their_mean_size": 13.5}, "LDA against r²SCAN+rVV10": {"on_each_member's_sign": {"agree": 2, "disagree": 0}, "on_each_pair's_order": {"agree": 1, "disagree": 0}, "mean_difference": -58.8, "mean_absolute_difference_as_percent_of_the_mean_size": 24.1, "mean_absolute_difference_in_changes_between_members_as_percent_of_their_mean_size": 4.7}, "one-shot HSE06 against r²SCAN+rVV10": {"on_each_member's_sign": {"agree": 2, "disagree": 0}, "on_each_pair's_order": {"agree": 1, "disagree": 0}, "mean_difference": -40.4, "mean_absolute_difference_as_percent_of_the_mean_size": 18.3, "mean_absolute_difference_in_changes_between_members_as_percent_of_their_mean_size": 18.3}}}, {"quantity": "the film's gap, in eV", "methods_and_checks": ["Single points, in VASP unless another code is named, on r²SCAN+rVV10 structures that the learned potential PET-MAD searched, at 0 K with static nuclei. One-shot HSE06 is HSE06's energy and levels on r²SCAN+rVV10's orbitals, without self-consistency. The crystals' ionisation energies in HSE06, one-shot or self-consistent, against 9 from photoemission on oxides and GaN: 7% off on average (our mark is 10%), and 3 are too large in size; the changes between them are 71% off (mark 50%), and 24 of 27 go the right way. This missed our marks. A search with twice the effort, from another seed, found a lower form, by over 0.02 J/m², in 3 of 34 films with an ending or moved ions that keep their phase. The largest gain was 0.09 J/m², or 8% of their mean surface energy. The records give the forms so found, but a film with no such start may have missed as much. With hydrogen on the faces, the levels depend on which of several nearly tied arrangements is lowest. In 33 of our first 94 watered films with several forms, those within 0.1 eV of each other differed by over 0.5 eV in the vacuum's step, and by up to 1.9 eV, or 30% of an ionisation energy. One-shot gaps are wider than self-consistent ones by 10% in TiO2, 32% in CeO2, and within 5% of them in our other compounds that had both."], "members": [{"member": "n = 1", "r²SCAN+rVV10": 4.64, "one-shot HSE06": 5.87}, {"member": "n = 3", "r²SCAN+rVV10": 4.75, "one-shot HSE06": 5.97}], "agreement": {"margin": 0.05, "one-shot HSE06 against r²SCAN+rVV10": {"on_each_member's_sign": {"agree": 2, "disagree": 0}, "on_each_pair's_order": {"agree": 1, "disagree": 0}, "mean_difference": 1.23, "mean_absolute_difference_as_percent_of_the_mean_size": 26.1, "mean_absolute_difference_in_changes_between_members_as_percent_of_their_mean_size": 9.1}}}, {"quantity": "the crystal's ionisation energy through the film's faces, as their mean, in eV", "methods_and_checks": ["Single points, in VASP unless another code is named, on r²SCAN+rVV10 structures that the learned potential PET-MAD searched, at 0 K with static nuclei. One-shot HSE06 is HSE06's energy and levels on r²SCAN+rVV10's orbitals, without self-consistency. The crystals' ionisation energies in HSE06, one-shot or self-consistent, against 9 from photoemission on oxides and GaN: 7% off on average (our mark is 10%), and 3 are too large in size; the changes between them are 71% off (mark 50%), and 24 of 27 go the right way. This missed our marks. A search with twice the effort, from another seed, found a lower form, by over 0.02 J/m², in 3 of 34 films with an ending or moved ions that keep their phase. The largest gain was 0.09 J/m², or 8% of their mean surface energy. The records give the forms so found, but a film with no such start may have missed as much. With hydrogen on the faces, the levels depend on which of several nearly tied arrangements is lowest. In 33 of our first 94 watered films with several forms, those within 0.1 eV of each other differed by over 0.5 eV in the vacuum's step, and by up to 1.9 eV, or 30% of an ionisation energy. One-shot gaps are wider than self-consistent ones by 10% in TiO2, 32% in CeO2, and within 5% of them in our other compounds that had both."], "members": [{"member": "n = 1", "r²SCAN+rVV10": 7.75, "one-shot HSE06": 8.49}, {"member": "n = 3", "r²SCAN+rVV10": 8.02, "one-shot HSE06": 8.76}], "agreement": {"margin": 0.05, "one-shot HSE06 against r²SCAN+rVV10": {"on_each_member's_sign": {"agree": 2, "disagree": 0}, "on_each_pair's_order": {"agree": 1, "disagree": 0}, "mean_difference": 0.74, "mean_absolute_difference_as_percent_of_the_mean_size": 9.4, "mean_absolute_difference_in_changes_between_members_as_percent_of_their_mean_size": 0.0}}}, {"quantity": "the energy of the change from the bare film, against free HF at 0 K, in eV for each (HF taken up)", "methods_and_checks": ["Single points, in VASP unless another code is named, on r²SCAN+rVV10 structures that the learned potential PET-MAD searched, at 0 K with static nuclei. One-shot HSE06 is HSE06's energy and levels on r²SCAN+rVV10's orbitals, without self-consistency. It hasn't been checked against measurements. A search with twice the effort, from another seed, found a lower form, by over 0.02 J/m², in 3 of 34 films with an ending or moved ions that keep their phase. The largest gain was 0.09 J/m², or 8% of their mean surface energy. The records give the forms so found, but a film with no such start may have missed as much."], "members": [{"member": "n = 1", "r²SCAN+rVV10": -2.662, "r²SCAN": -2.577, "PBEsol": -2.375, "LDA": -2.61, "one-shot HSE06": -2.433}, {"member": "n = 3", "r²SCAN+rVV10": -2.186, "r²SCAN": -2.077, "PBEsol": -1.915, "LDA": -2.231, "one-shot HSE06": -1.872}], "agreement": {"margin": 0.03, "all methods": {"on_each_member's_sign": {"agree": 2, "disagree": 0}, "on_each_pair's_order": {"agree": 1, "disagree": 0}}, "r²SCAN against r²SCAN+rVV10": {"on_each_member's_sign": {"agree": 2, "disagree": 0}, "on_each_pair's_order": {"agree": 1, "disagree": 0}, "mean_difference": 0.097, "mean_absolute_difference_as_percent_of_the_mean_size": 4.0, "mean_absolute_difference_in_changes_between_members_as_percent_of_their_mean_size": 5.0}, "PBEsol against r²SCAN+rVV10": {"on_each_member's_sign": {"agree": 2, "disagree": 0}, "on_each_pair's_order": {"agree": 1, "disagree": 0}, "mean_difference": 0.279, "mean_absolute_difference_as_percent_of_the_mean_size": 11.5, "mean_absolute_difference_in_changes_between_members_as_percent_of_their_mean_size": 3.4}, "LDA against r²SCAN+rVV10": {"on_each_member's_sign": {"agree": 2, "disagree": 0}, "on_each_pair's_order": {"agree": 1, "disagree": 0}, "mean_difference": 0.0035, "mean_absolute_difference_as_percent_of_the_mean_size": 2.0, "mean_absolute_difference_in_changes_between_members_as_percent_of_their_mean_size": 20.4}, "one-shot HSE06 against r²SCAN+rVV10": {"on_each_member's_sign": {"agree": 2, "disagree": 0}, "on_each_pair's_order": {"agree": 1, "disagree": 0}, "mean_difference": 0.271, "mean_absolute_difference_as_percent_of_the_mean_size": 11.2, "mean_absolute_difference_in_changes_between_members_as_percent_of_their_mean_size": 17.9}}}, {"quantity": "the mean surface stress, in N/m", "methods_and_checks": ["Single points, in VASP unless another code is named, on r²SCAN+rVV10 structures that the learned potential PET-MAD searched, at 0 K with static nuclei. One-shot HSE06 is HSE06's energy and levels on r²SCAN+rVV10's orbitals, without self-consistency. It hasn't been checked against measurements. A search with twice the effort, from another seed, found a lower form, by over 0.02 J/m², in 3 of 34 films with an ending or moved ions that keep their phase. The largest gain was 0.09 J/m², or 8% of their mean surface energy. The records give the forms so found, but a film with no such start may have missed as much."], "members": [{"member": "n = 1", "r²SCAN+rVV10": -0.32}, {"member": "n = 3", "r²SCAN+rVV10": 0.29}]}]}